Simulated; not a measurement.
{"formula": "Ba3NiSb2O9", "space_group": "P6_3/mmc", "property": "Bader charges", "method": {"name": "r²SCAN+U (U = 2.4 eV on Ni), with Bader's analysis of the density", "program": "our DFT code", "known_error": "In our tests on over 100 crystals, our DFT code's and VASP's mean charges of an element differed by 0.01 e in the median, and by about 0.3 e at most, in perchlorates, where our DFT code's match a calculation with all the electrons."}, "notes": ["A Bader charge is not an oxidation state: in a salt it's usually smaller, and in an alloy it also counts how the atoms share the space.", "Our own script averages the atoms' charges, and gives any maximum of the density on a bond between two like atoms of a non-metal or metalloid to those atoms.", "The values leave out spin–orbit coupling.", "The remaining notes are on the crystal's structure and ground state.", "In our tests on oxides of divalent Mn or Ni, the gap in r²SCAN with a U was mostly too narrow, by up to 1.8 eV.", "r²SCAN+U can choose the wrong magnetic order, or give one to a crystal that really has none."], "caution": "The crystal's structure or ground state is in some doubt; see the notes after the results.", "structure": {"cell": {"a": 5.85, "c": 14.449}, "sites": [["Ba", "2b", 0, 0, 0.25], ["Ba", "4f", "1/3", "2/3", 0.0876], ["Ni", "2a", 0, 0, 0], ["Sb", "4f", "1/3", "2/3", 0.6513], ["O", "6h", 0.5183, 0.0366, 0.25], ["O", "12k", 0.1689, 0.3378, 0.5838]], "relaxed_in": "r²SCAN+U (U = 2.4 eV on Ni)", "starting_structure": "a calculated one from the Materials Project"}, "values": {"mean_charges_e": {"Ba": 1.61, "Ni": 1.42, "Sb": 2.97, "O": -1.35}, "mean_basin_volumes_Å3": {"Ba": 22.5, "Ni": 8.8, "Sb": 8.9, "O": 13.3}}, "ground_state": {"method": "r²SCAN+U", "program": "our DFT code", "energy_above_hull_meV_per_atom": 0, "magnetic_order": "antiferromagnetic"}, "notes_on_the_results": {"notes": ["The remaining notes are on the crystal's structure and ground state.", "A non-collinear magnetic order, of which none was calculated, is likely to be lower."]}, "run_times": {"this_property": ["Our DFT code, r²SCAN+U single point with Bader charges (60 atoms, 72 k-points, spin-polarised): 2.9 min on 16 vCPUs (AMD EPYC)."]}}